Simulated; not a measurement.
{"formula": "Ca2Al2O5", "space_group": "Ima2", "property": "surface energy and band edges", "of": {"face": "(1 0 0)", "terminations": ["O, with Al at 0.15 Å beneath it as cut", "Ca, with O at 0.49 Å beneath it as cut"]}, "method": {"name": "r²SCAN on a slab", "program": "dft"}, "notes": ["The cut breaks 28.3 Ca–O (2.41 to 2.47 Å) and 7.1 Al–O (2.05 Å) bonds per nm², for the two new faces together.", "The slab's two sides differ, so its energy and stress are their means, and any pair of numbers is in the order of the terminations.", "The slab is bare and stoichiometric. A learned potential (PET-OMat) chose its cut.", "The remaining notes are on the crystal's structure and ground state.", "The measured crystal that matches it was made under high pressure, and may be only metastable at normal pressure.", "The gap in r²SCAN is typically 20 to 30% too narrow, by our tests."], "caution": "Some of these results are doubtful; see the notes after them.", "values": {"mean_surface_energy_J_per_m2": null, "ionisation_energy_eV": null, "electron_affinity_eV": null}, "structure": {"cell": {"a": 14.376, "b": 5.403, "c": 5.227}, "sites": [["Ca", "8c", 0.1073, 0.0245, 0], ["Al", "4a", 0, 0, 0.4937], ["Al", "4b", 0.25, 0.5745, 0.043], ["O", "4b", 0.25, 0.6364, 0.3795], ["O", "8c", 0.0103, 0.7477, 0.2448], ["O", "8c", 0.1412, 0.0561, 0.4794]], "relaxed_in": "r²SCAN", "starting_structure": "a measured one from the Crystallography Open Database", "slab": {"atoms": 54, "thickness_A": 21.6, "surface_cell": {"a": 5.23, "b": 5.4, "gamma": 90.0}}}, "ground_state": {"method": "r²SCAN", "program": "dft", "energy_above_hull_meV_per_atom": 0, "magnetic_order": "none"}, "notes_on_the_results": {"notes": ["As cut, the slab has an electric field inside, from a polar cut or from charge that passes between its sides, and it wasn't relaxed. Another termination of this face needn't have one. Such a field tilts a slab's levels, and makes its energy depend on its thickness. So its figures are unreliable, and none is given as a value."], "on_the_method": {"known_error": "None applies, since it gives no value."}}, "run_times": {"this_property": ["The learned potential PET-OMat, first guess at the structure, which DFT may not use (18 atoms): 7 s on 4 vCPUs (Intel Xeon).", "The learned potential PET-OMat, screening and relaxations of candidate slabs, 5 runs (at most 128 atoms): from 2.1 min (1 face) to 7.6 min (12 faces) on 16 vCPUs, summing to 20 min.", "r²SCAN single point, 17 runs: from 24 s (18 atoms, 1,100 k-points) to 12 min (90 atoms, 55 k-points, cell with vacuum) on 16 vCPUs, summing to 47 min.", "r²SCAN single point, 5 runs: from 9 s (18 atoms, 56 k-points) to 45 s (36 atoms, 30 k-points) on 4 vCPUs, summing to 1.8 min.", "r²SCAN single point (144 atoms, 42 k-points, cell with vacuum): 9.7 min on 32 vCPUs (AMD EPYC).", "r²SCAN relaxation in a fixed cell, 2 runs (4 k-points, cell with vacuum): 2.6 min (108 atoms, 5 steps) and 6.4 min (144 atoms, 7 steps) on 16 vCPUs (AMD EPYC).", "r²SCAN single point with band energies (144 atoms, 6 k-points, bands at 17 k-points, cell with vacuum): 9.4 min on 16 vCPUs (AMD EPYC).", "r²SCAN single point with band energies (18 atoms, 32 k-points, bands at 1 k-point): 14 s on 4 vCPUs (Intel Xeon).", "HSE06 single point with band energies (18 atoms, 32 k-points, bands at 1 k-point): 41 s on 16 vCPUs (Intel Xeon).", "HSE06 single point (108 atoms, 4 k-points, cell with vacuum): 26 min on 32 vCPUs (AMD EPYC).", "Together these used 42 vCPU-hours.", "These runs were for 5 cuts of its faces together."]}}